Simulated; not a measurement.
{"material": "amorphous SiO₂/largely crystalline HfO₂ with an oxide layer of 50% Bi and 50% La", "family": "dipole layers between amorphous silica and largely crystalline hafnia", "design": {"dopant": "La", "codopant": "Bi", "share": 50}, "added_cations_1e14_per_cm2": {"Bi": 3.63, "La": 3.63}, "method": "Learned potentials made this structure. NEP89 quenched the two films, and PET-MAD relaxed them, and then, with every mass set to 25 u, melted the middle of the stack at 5000 K, held it at 3200 K for 4.5 ps, cooled it to 1400 K in 9 ps and then to 100 K, and relaxed it. r²SCAN at 500 eV (PAW, Γ point, dipole correction) then relaxed it for up to 12 steps, towards 0.12 eV/Å. Atoms tagged 0 stayed where the potentials put them, and those tagged 2 moved as one body. The undoped stacks' and crystalline oxides' values were calculated beforehand in the DFT code, with the same PAW files. A threshold shift is the vacuum step of a blank, which is the same stack with a layer of HfO₂, less this stack's.", "check_against_measurements": "This method missed its check: for six elements, differences between mean shifts were 0.32 V off, where 0.25 was allowed and predicting no change gives 0.44. That supports a large change's direction, and not its size. The other quantities are unchecked. No measured shift was compared for Bi.", "limits": "There is no silicon channel, gate metal or fixed charge, and the layer was put at the interface by hand. The potentials have no explicit long-range electrostatics. PET-MAD's energies favour large dipoles more than r²SCAN's do, so it probably exaggerates differences between layers. The slab's free faces can set its gap. The melt's height is fixed by an assumed volume for each oxide, which the added thickness mostly repeats.", "note": "This is one small glass. Its step scatters from glass to glass by 0.6 to 1.2 V, depending on the layer, so only the mean of many is a prediction. A state's shares are as the DFT code divides it among the atoms, and another division would give other shares.", "zero_of_the_shifts": "The blank only adds HfO₂ to HfO₂, which should shift nothing, yet its vacuum step lies 0.26 ± 0.05 V from that of the stack with no layer, for an unknown cause. So the zero of these shifts is unsure by about that much, and those from the blank were mostly more negative than the measured ones.", "threshold_shift_of_all_cells_V": {"mean": -0.727, "standard_error": 0.077, "cells": 128, "mean_from_the_stack_with_no_layer": -0.463}, "r2SCAN": {"vacuum_step_hafnia_less_silica_eV": -0.452, "slab_gap_eV": 3.39, "highest_filled_state_shares": {"O": 0.96, "Si": 0.0, "Hf": 0.04, "Bi": 0.0, "La": 0.0}, "lowest_empty_state_shares": {"O": 0.41, "Si": 0.0, "Hf": 0.29, "Bi": 0.27, "La": 0.04}, "threshold_shift_V": -1.073, "largest_force_left_eV_per_angstrom": 0.369, "dopants": {"Bi": {"effective_coordination_number": 3.74, "oxygen_bond_angstrom": 2.195, "share_of_its_oxygens_on_Si": 0.27, "share_of_its_oxygens_on_Hf": 0.73}, "La": {"effective_coordination_number": 5.48, "oxygen_bond_angstrom": 2.439, "share_of_its_oxygens_on_Si": 0.52, "share_of_its_oxygens_on_Hf": 0.61}}, "Si_O_Si_bridges": 41, "oxygens_on_one_Si": 14, "O_O_bonds": 0}, "structure_from_the_learned_potentials": {"cell_angstrom": [10.5, 10.5, 30.0], "elements": "O Si Si O O O Si O O O O Si O Si Si O Si Si O O O Si Si O O O O O O O O O Si O O O Si Si O O O Si O O O O Si O Si O Si O O O O Si O O Si Si O O Si Si O O Si O Si O O O Hf O O Hf O O Hf O O O Hf Hf Hf O O Hf O O Hf O O Hf O O O Hf O O O O O O Hf Hf O O O O O O O O O O O Hf Hf O O O O O O Hf Hf O O Hf O O Hf Hf Hf O O O O Hf O Hf Hf Hf O Bi O O O La O O O Bi O Bi La O O O Bi La La O", "tags": "11011110011110101111101110110111100101000000001100000110011111001001000012212211222112212211122211111112211121121222122111212212221122222111122111111111111111111111", "positions_angstrom": [[1.384, 2.423, 9.79], [1.708, 7.993, 9.556], [0.545, 3.571, 9.044], [0.439, 2.767, 12.281], [0.092, 4.65, 10.17], [8.269, 3.178, 12.203], [4.522, 2.517, 11.8], [4.433, 6.752, 5.457], [5.133, 9.379, 5.953], [8.52, 9.362, 10.646], [4.85, 5.486, 9.692], [10.123, 6.094, 10.718], [9.213, 1.143, 13.464], [8.955, 9.348, 7.094], [5.387, 9.468, 12.296], [5.259, 4.156, 5.513], [2.372, 9.665, 11.89], [0.743, 8.677, 14.209], [5.61, 3.661, 12.224], [4.953, 1.895, 10.335], [5.281, 2.233, 15.762], [8.358, 6.497, 8.347], [4.402, 3.559, 16.234], [7.301, 3.622, 18.896], [3.028, 3.136, 11.678], [4.256, 7.725, 7.894], [8.716, 6.468, 9.93], [0.411, 7.459, 10.307], [6.817, 6.023, 8.271], [5.86, 7.934, 12.389], [1.303, 8.754, 12.678], [1.07, 7.276, 14.924], [5.787, 0.647, 9.658], [9.848, 2.943, 8.07], [9.446, 10.3, 8.308], [3.773, 9.493, 12.726], [4.066, 5.213, 5.891], [1.698, 2.264, 11.378], [5.896, 3.523, 7.923], [5.955, 1.586, 5.998], [10.474, 4.151, 5.78], [6.244, 3.152, 6.377], [1.408, 8.662, 8.131], [2.59, 8.597, 5.89], [10.284, 9.016, 6.168], [8.441, 7.936, 7.667], [7.088, 4.278, 11.833], [9.573, 1.251, 10.74], [6.064, 0.06, 6.611], [7.864, 3.404, 6.191], [1.165, 8.214, 6.597], [2.559, 4.74, 5.443], [1.379, 4.453, 7.947], [7.358, 0.993, 9.563], [1.989, 0.723, 11.796], [1.242, 4.994, 6.395], [0.971, 6.608, 6.426], [2.55, 6.618, 9.502], [9.47, 2.05, 12.158], [8.759, 0.179, 9.783], [5.52, 9.968, 10.756], [7.086, 4.269, 10.209], [9.262, 3.897, 6.855], [3.867, 6.323, 8.684], [6.315, 10.168, 13.46], [5.434, 0.229, 8.111], [4.122, 8.143, 6.296], [2.518, 9.097, 10.402], [6.134, 4.733, 8.985], [9.126, 5.378, 7.497], [7.634, 10.082, 6.454], [3.843, 5.244, 7.49], [5.875, 2.431, 19.93], [5.566, 7.596, 22.74], [5.565, 10.319, 22.546], [3.594, 10.196, 19.287], [9.066, 7.596, 22.738], [7.318, 5.11, 24.501], [7.947, 2.147, 17.368], [8.738, 6.578, 16.332], [9.068, 10.319, 22.547], [0.315, 2.669, 24.551], [9.066, 3.817, 24.128], [0.177, 0.176, 19.442], [9.242, 7.978, 17.82], [3.815, 5.11, 24.501], [9.064, 2.345, 22.738], [5.317, 8.222, 17.425], [3.815, 7.918, 24.553], [7.316, 2.668, 24.557], [9.66, 0.215, 15.316], [0.462, 1.383, 20.897], [1.811, 9.259, 19.778], [9.067, 9.066, 24.13], [0.316, 7.918, 24.553], [0.317, 10.361, 24.504], [9.175, 9.137, 19.585], [1.054, 2.847, 17.285], [6.349, 1.238, 18.35], [0.324, 3.573, 18.962], [1.652, 1.176, 18.439], [4.174, 4.646, 15.064], [5.108, 4.339, 17.522], [0.315, 5.111, 24.501], [2.067, 3.816, 24.128], [7.139, 5.43, 17.527], [3.583, 6.663, 20.836], [9.964, 9.594, 16.943], [7.316, 10.359, 24.504], [7.293, 8.886, 17.722], [6.115, 6.63, 16.257], [9.068, 5.07, 22.544], [6.013, 6.612, 18.793], [2.067, 10.319, 22.547], [5.567, 5.07, 22.545], [5.567, 2.345, 22.741], [7.105, 1.186, 20.847], [5.567, 3.817, 24.128], [7.316, 6.481, 23.028], [8.027, 3.94, 16.294], [10.064, 1.963, 16.347], [0.706, 7.247, 18.064], [2.067, 2.344, 22.739], [8.6, 6.149, 18.823], [3.816, 2.669, 24.554], [3.816, 1.23, 23.029], [4.38, 5.636, 19.312], [7.317, 7.918, 24.555], [2.065, 5.07, 22.545], [2.066, 9.066, 24.129], [4.516, 3.899, 20.27], [3.996, 1.363, 20.343], [0.315, 6.48, 23.027], [5.567, 9.066, 24.13], [0.315, 1.23, 23.028], [2.066, 7.596, 22.737], [3.816, 10.36, 24.505], [7.173, 5.574, 12.778], [8.936, 1.058, 18.704], [1.844, 7.18, 19.85], [4.496, 8.44, 15.491], [7.315, 1.23, 23.03], [3.816, 6.481, 23.027], [7.335, 10.157, 19.391], [7.747, 0.828, 15.82], [6.634, 1.742, 14.061], [1.29, 10.082, 14.91], [4.062, 10.125, 17.404], [9.844, 6.18, 12.275], [8.28, 7.95, 12.306], [4.565, 1.526, 13.072], [2.962, 2.91, 16.69], [2.416, 5.27, 18.884], [9.496, 5.134, 15.049], [5.415, 9.381, 19.516], [2.073, 6.355, 16.669], [2.202, 3.176, 20.445], [0.346, 6.28, 20.806], [9.62, 8.93, 14.164], [0.649, 4.658, 16.285], [9.359, 4.722, 20.169], [5.2, 6.474, 14.179], [3.706, 0.07, 15.208], [3.567, 7.51, 18.296]]}, "structure_after_r2SCAN": {"cell_angstrom": [10.5, 10.5, 30.0], "elements": "O Si Si O O O Si O O O O Si O Si Si O Si Si O O O Si Si O O O O O O O O O Si O O O Si Si O O O Si O O O O Si O Si O Si O O O O Si O O Si Si O O Si Si O O Si O Si O O O Hf O O Hf O O Hf O O O Hf Hf Hf O O Hf O O Hf O O Hf O O O Hf O O O O O O Hf Hf O O O O O O O O O O O Hf Hf O O O O O O Hf Hf O O Hf O O Hf Hf Hf O O O O Hf O Hf Hf Hf O Bi O O O La O O O Bi O Bi La O O O Bi La La O", "tags": "11011110011110101111101110110111100101000000001100000110011111001001000012212211222112212211122211111112211121121222122111212212221122222111122111111111111111111111", "positions_angstrom": [[1.414, 2.433, 9.767], [1.706, 7.97, 9.543], [0.545, 3.571, 9.044], [0.446, 2.702, 12.246], [0.086, 4.626, 10.178], [8.289, 3.027, 12.111], [4.543, 2.416, 11.694], [4.433, 6.752, 5.457], [5.133, 9.379, 5.953], [8.501, 9.271, 10.637], [4.853, 5.483, 9.693], [10.111, 6.068, 10.718], [9.274, 0.986, 13.377], [8.955, 9.348, 7.094], [5.283, 9.289, 12.188], [5.259, 4.156, 5.513], [2.366, 9.642, 11.809], [0.733, 8.544, 13.981], [5.616, 3.573, 12.125], [4.926, 1.883, 10.192], [5.114, 1.622, 15.462], [8.358, 6.497, 8.347], [4.238, 3.0, 15.752], [7.063, 2.966, 18.649], [3.062, 3.089, 11.678], [4.256, 7.725, 7.894], [8.702, 6.437, 9.934], [0.403, 7.409, 10.262], [6.817, 6.023, 8.271], [5.692, 7.721, 12.172], [1.182, 8.765, 12.442], [1.314, 7.182, 14.563], [5.767, 0.593, 9.651], [9.848, 2.943, 8.07], [9.446, 10.3, 8.308], [3.705, 9.348, 12.706], [4.066, 5.213, 5.891], [1.726, 2.239, 11.349], [5.896, 3.523, 7.923], [5.955, 1.586, 5.998], [10.474, 4.151, 5.78], [6.244, 3.152, 6.377], [1.408, 8.662, 8.131], [2.59, 8.597, 5.89], [10.284, 9.016, 6.168], [8.441, 7.936, 7.667], [7.11, 4.121, 11.76], [9.638, 1.147, 10.681], [6.064, 0.06, 6.611], [7.864, 3.404, 6.191], [1.165, 8.214, 6.597], [2.559, 4.74, 5.443], [1.379, 4.453, 7.947], [7.347, 0.914, 9.638], [2.031, 0.702, 11.726], [1.242, 4.994, 6.395], [0.971, 6.608, 6.426], [2.549, 6.593, 9.5], [9.515, 1.917, 12.095], [8.754, 0.091, 9.79], [5.417, 9.888, 10.685], [7.123, 4.22, 10.152], [9.262, 3.897, 6.855], [3.867, 6.323, 8.684], [6.385, 9.833, 13.28], [5.434, 0.229, 8.111], [4.122, 8.143, 6.296], [2.563, 9.078, 10.326], [6.134, 4.733, 8.985], [9.126, 5.378, 7.497], [7.634, 10.082, 6.454], [3.843, 5.244, 7.49], [5.74, 1.63, 19.696], [5.465, 6.631, 22.358], [5.464, 9.354, 22.164], [3.706, 9.174, 19.483], [8.965, 6.63, 22.356], [7.217, 4.144, 24.119], [7.914, 1.64, 17.244], [8.653, 6.204, 15.598], [8.967, 9.354, 22.165], [0.214, 1.704, 24.169], [8.965, 2.852, 23.746], [0.184, -0.518, 18.865], [9.164, 7.424, 17.201], [3.714, 4.145, 24.119], [8.963, 1.38, 22.356], [5.221, 7.579, 17.208], [3.714, 6.953, 24.171], [7.214, 1.703, 24.175], [9.684, 0.005, 15.202], [0.398, 0.451, 20.514], [1.745, 8.477, 19.417], [8.966, 8.101, 23.748], [0.215, 6.953, 24.171], [0.216, 9.395, 24.122], [9.175, 8.408, 19.102], [1.012, 2.715, 17.086], [6.271, 0.551, 18.077], [-0.12, 3.071, 18.781], [1.436, 0.931, 18.092], [4.142, 4.09, 14.58], [4.958, 3.744, 17.033], [0.214, 4.145, 24.119], [1.965, 2.851, 23.746], [6.935, 4.851, 17.058], [3.325, 5.729, 20.348], [10.072, 9.195, 16.743], [7.215, 9.394, 24.122], [7.231, 8.256, 17.289], [5.961, 6.1, 15.887], [8.966, 4.104, 22.162], [5.833, 5.803, 18.478], [1.966, 9.353, 22.164], [5.465, 4.105, 22.163], [5.465, 1.38, 22.359], [7.025, 0.34, 20.524], [5.465, 2.851, 23.746], [7.214, 5.516, 22.646], [7.804, 3.364, 15.939], [9.951, 1.713, 16.254], [0.63, 6.611, 17.571], [1.965, 1.379, 22.357], [8.516, 5.617, 18.102], [3.715, 1.704, 24.172], [3.714, 0.264, 22.647], [4.159, 4.74, 18.772], [7.215, 6.952, 24.173], [1.964, 4.104, 22.163], [1.965, 8.1, 23.747], [4.245, 3.005, 19.757], [3.916, 0.459, 20.259], [0.214, 5.515, 22.645], [5.466, 8.101, 23.748], [0.213, 0.265, 22.646], [1.964, 6.631, 22.355], [3.715, 9.395, 24.123], [7.203, 5.397, 12.74], [8.865, 0.404, 18.465], [1.672, 6.452, 19.366], [4.423, 8.065, 15.374], [7.214, 0.265, 22.648], [3.714, 5.516, 22.645], [7.391, 9.433, 19.053], [7.72, 0.379, 15.637], [6.625, 1.375, 13.913], [1.246, 9.931, 14.733], [3.863, 9.398, 17.589], [9.838, 6.113, 12.282], [8.143, 7.85, 12.304], [4.687, 1.265, 12.786], [2.782, 2.34, 16.104], [2.208, 4.228, 18.139], [9.289, 4.562, 14.519], [5.546, 8.45, 19.278], [2.004, 5.863, 16.11], [1.914, 2.339, 20.163], [0.248, 5.529, 20.404], [9.607, 8.703, 14.045], [0.508, 4.286, 15.771], [9.025, 4.326, 19.757], [5.001, 6.091, 13.82], [3.543, -0.306, 15.439], [3.424, 6.639, 17.922]]}, "run_times": ["melt and quench of 2 cells with the learned potential PET-MAD, 64 runs (164 atoms): 2,328 to 7,603 s each on 4 vCPUs (AMD EPYC, Intel Xeon).", "r²SCAN relaxation, 128 runs (164 atoms): 131 to 1,027 s each on 16 vCPUs (AMD EPYC, Intel Xeon).", "HSE06 single point, 4 runs (164 atoms): 417 to 1,067 s each on 16 vCPUs (AMD EPYC, Intel Xeon)."]}